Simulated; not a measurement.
{"series": "Rh(EtCp)(cod)* → Rh(cyclo[CCH2CH2CHCHCH2CH2CH])(EtCp)* + H* (EtCp is ethylcyclopentadienyl, C7H9) (cod is 1,5-cyclooctadiene, C8H12) on Rh(211)", "what_changes": "the layer that covers the face", "about": "These values are gathered from the members' own records, and the series may have further members that aren't given here. A pair of members is compared in the methods that have both. The methods disagree on it if two put it in opposite orders, each by more than any stated margin, and it's otherwise too close to tell if one is within that margin. Signs are counted likewise. A percentage is null where the mean size is within the margin. Agreement between methods doesn't show that they're right.", "quantities": [{"quantity": "the top above the free molecule, in eV", "methods_and_checks": ["Plane-wave PAW DFT. rev-vdW-DF2 made the structures and vibrations, from starts that learned potentials proposed, and r²SCAN+rVV10, optB88-vdW and RPBE are single points on those structures. optB88-vdW is close kin to rev-vdW-DF2, so their agreement shows little. RPBE has no dispersion, so it binds large fragments too weakly, to the slab and to each other. A star marks what is adsorbed. Energies are electronic, with no zero-point energy unless they say so. PET-MAD ran with D3 dispersion. A covered cell keeps its whole layer, and no barrier to getting through that is counted. Against 15 barriers of small molecules on Ru, Rh, Ir and NiAl, derived from measurements (three are those of functionals that match molecular beams, one of them RPBE), the mean absolute error was 0.41 eV (46% of the mean size) in rev-vdW-DF2, 0.50 (55%) in r²SCAN+rVV10, 0.35 (39%) in optB88-vdW and 0.16 (18%) in RPBE. On average rev-vdW-DF2 put the 7 from the gas 0.56 eV (77%) too low, the 5 splittings on the surface 0.29 eV (31%) too low and the 3 recombinations 0.28 eV (22%) too high. In rev-vdW-DF2, 29 differences between them of over 0.2 eV (0.87 on average) were 58% off, and 86% had the right sign. So rev-vdW-DF2 missed our pass mark (0.2 eV and 25%, with differences under 50% off and 85% right in sign). RPBE met it. Trends between faces are barely tested. No measured case had a halogen, a precursor or a large ligand, or was on Mo or a silicide. That check is of clean faces. Among spectators only two values were checked, water's binding among O on Ru and CO's barrier to burning among O on Rh (with 0.44 of a layer, against the measured 0.5), and the mean absolute error was 0.18 eV (20% of the mean size) in rev-vdW-DF2, 0.33 (37%) in r²SCAN+rVV10, 0.18 (21%) in optB88-vdW and 0.27 (30%) in RPBE. These are too few for a pass."], "members": [{"member": "none", "rev-vdW-DF2": -2.77, "r²SCAN+rVV10": -3.43, "optB88-vdW": -2.61, "RPBE": 0.92}, {"member": "(EtCp)*, 2 in the cell, or 1.1 a nm² (EtCp is ethylcyclopentadienyl, C7H9)", "note": "Its own record lists doubts.", "rev-vdW-DF2": -2.27, "r²SCAN+rVV10": -2.92, "optB88-vdW": -2.19, "RPBE": 2.05}, {"member": "CO*, 13 in the cell, or 7.3 a nm²", "note": "Its own record lists doubts.", "rev-vdW-DF2": -1.65, "r²SCAN+rVV10": -2.19, "optB88-vdW": -1.7, "RPBE": 2.66}, {"member": "NH*, 14 in the cell, or 7.9 a nm²", "note": "Its own record lists doubts.", "rev-vdW-DF2": -0.31, "r²SCAN+rVV10": -0.66, "optB88-vdW": -0.47, "RPBE": 1.67}, {"member": "O*, 14 in the cell, or 7.9 a nm²", "note": "Its own record lists doubts. ", "rev-vdW-DF2": -0.65, "r²SCAN+rVV10": -1.31, "optB88-vdW": -0.77, "RPBE": 2.4}, {"member": "H*, 20 in the cell, or 11.2 a nm²", "note": "Its own record lists doubts.", "rev-vdW-DF2": -1.6, "r²SCAN+rVV10": -2.37, "optB88-vdW": -1.34, "RPBE": 2.33}], "agreement": {"margin": 0.05, "all methods but RPBE": {"on_each_member's_sign": {"agree": 6, "disagree": 0}, "on_each_pair's_order": {"agree": 14, "disagree": 1}}, "all methods": {"on_each_member's_sign": {"agree": 0, "disagree": 6}, "on_each_pair's_order": {"agree": 9, "disagree": 6}}, "r²SCAN+rVV10 against rev-vdW-DF2": {"on_each_member's_sign": {"agree": 6, "disagree": 0}, "on_each_pair's_order": {"agree": 14, "disagree": 0, "too_close_to_tell": 1}, "mean_difference": -0.605, "mean_absolute_difference_as_percent_of_the_mean_size": 39.2, "mean_absolute_difference_in_changes_between_members_as_percent_of_their_mean_size": 14.4}, "optB88-vdW against rev-vdW-DF2": {"on_each_member's_sign": {"agree": 6, "disagree": 0}, "on_each_pair's_order": {"agree": 14, "disagree": 0, "too_close_to_tell": 1}, "mean_difference": 0.0283, "mean_absolute_difference_as_percent_of_the_mean_size": 9.0, "mean_absolute_difference_in_changes_between_members_as_percent_of_their_mean_size": 17.8}, "RPBE against rev-vdW-DF2": {"on_each_member's_sign": {"agree": 0, "disagree": 6}, "on_each_pair's_order": {"agree": 9, "disagree": 5, "too_close_to_tell": 1}, "mean_difference": 3.55, "mean_absolute_difference_as_percent_of_the_mean_size": 230.1, "mean_absolute_difference_in_changes_between_members_as_percent_of_their_mean_size": 91.3}}}]}